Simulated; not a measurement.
{"material": "amorphous SiO₂/largely crystalline HfO₂ with an oxide layer of La", "family": "dipole layers between amorphous silica and largely crystalline hafnia", "design": {"dopant": "La", "codopant": null, "share": 50}, "added_cations_1e14_per_cm2": {"La": 7.26}, "method": "Learned potentials made this structure. NEP89 quenched the two films, and PET-MAD relaxed them, and then, with every mass set to 25 u, melted the middle of the stack at 5000 K, held it at 3200 K for 4.5 ps, cooled it to 1400 K in 9 ps and then to 100 K, and relaxed it. r²SCAN at 500 eV (PAW, Γ point, dipole correction) then relaxed it for up to 12 steps, towards 0.12 eV/Å. Atoms tagged 0 stayed where the potentials put them, and those tagged 2 moved as one body. The undoped stacks' and crystalline oxides' values were calculated beforehand in the DFT code, with the same PAW files. A threshold shift is the vacuum step of a blank, which is the same stack with a layer of HfO₂, less this stack's.", "check_against_measurements": "This method missed its check: for six elements, differences between mean shifts were 0.32 V off, where 0.25 was allowed and predicting no change gives 0.44. That supports a large change's direction, and not its size. The other quantities are unchecked.", "limits": "There is no silicon channel, gate metal or fixed charge, and the layer was put at the interface by hand. The potentials have no explicit long-range electrostatics. PET-MAD's energies favour large dipoles more than r²SCAN's do, so it probably exaggerates differences between layers. The slab's free faces can set its gap. The melt's height is fixed by an assumed volume for each oxide, which the added thickness mostly repeats.", "note": "This is one small glass. Its step scatters from glass to glass by 0.6 to 1.2 V, depending on the layer, so only the mean of many is a prediction. A state's shares are as the DFT code divides it among the atoms, and another division would give other shares.", "zero_of_the_shifts": "The blank only adds HfO₂ to HfO₂, which should shift nothing, yet its vacuum step lies 0.26 ± 0.05 V from that of the stack with no layer, for an unknown cause. So the zero of these shifts is unsure by about that much, and those from the blank were mostly more negative than the measured ones.", "threshold_shift_of_all_cells_V": {"mean": -0.573, "standard_error": 0.06, "cells": 127, "mean_from_the_stack_with_no_layer": -0.309}, "r2SCAN": {"vacuum_step_hafnia_less_silica_eV": -1.115, "slab_gap_eV": 3.957, "highest_filled_state_shares": {"O": 0.95, "Si": 0.0, "Hf": 0.03, "La": 0.02}, "lowest_empty_state_shares": {"O": 0.15, "Si": 0.01, "Hf": 0.0, "La": 0.84}, "threshold_shift_V": -0.056, "largest_force_left_eV_per_angstrom": 0.079, "dopants": {"La": {"effective_coordination_number": 5.55, "oxygen_bond_angstrom": 2.422, "share_of_its_oxygens_on_Si": 0.57, "share_of_its_oxygens_on_Hf": 0.59}}, "Si_O_Si_bridges": 38, "oxygens_on_one_Si": 20, "O_O_bonds": 0}, "structure_from_the_learned_potentials": {"cell_angstrom": [10.5, 10.5, 29.0], "elements": "O O O O O Si Si O O O O O O O Si O O Si O O O Si Si Si Si O O Si O O O Si O Si O O O O O O O Si O O O Si O Si O O Si Si O O Si O Si O O Si Si O O O Si O Si O O Si O Si Hf Hf Hf Hf Hf O O O O Hf O O Hf O Hf Hf Hf O O O O Hf O Hf O O O O O O O O O O O O O O O Hf Hf O Hf O Hf O O O Hf O Hf O O O O Hf O Hf O Hf Hf Hf O O O O O O O O O Hf La O O O La O La O La La O O O O La La O La O O", "tags": "11101111001111100001111010001011000001101101100001000001001011000110000121212121212221212211122211122221221121121221221211112211111121221221221111111111111111111111", "positions_angstrom": [[4.092, 9.092, 12.843], [2.447, 7.395, 10.109], [2.073, 4.801, 9.926], [6.349, 4.383, 5.572], [6.694, 8.612, 9.424], [1.776, 6.158, 10.877], [6.082, 4.633, 12.58], [6.106, 5.485, 11.133], [3.03, 7.819, 5.924], [0.044, 4.913, 8.302], [10.234, 0.314, 9.754], [8.438, 1.315, 11.546], [8.281, 7.566, 11.748], [8.952, 1.085, 18.227], [5.554, 8.222, 16.64], [4.617, 9.996, 6.092], [5.6, 1.878, 5.578], [1.66, 4.864, 8.358], [2.139, 3.711, 7.326], [4.834, 3.624, 12.606], [8.453, 5.649, 9.977], [2.403, 3.756, 15.442], [2.479, 8.782, 9.254], [7.954, 4.515, 5.836], [6.927, 5.084, 9.708], [3.749, 8.804, 8.273], [10.024, 2.492, 7.258], [2.183, 3.877, 5.705], [6.641, 3.482, 9.517], [4.959, 3.397, 7.651], [0.178, 6.437, 11.105], [9.701, 1.636, 10.582], [3.728, 3.622, 5.275], [8.817, 10.15, 5.972], [9.662, 0.844, 5.24], [1.021, 2.878, 5.11], [1.15, 9.013, 8.27], [3.138, 2.466, 16.131], [6.291, 6.165, 8.702], [2.187, 6.271, 7.763], [0.382, 2.273, 11.516], [2.729, 9.942, 12.092], [5.723, 0.973, 8.05], [9.593, 8.219, 9.543], [1.478, 9.167, 12.699], [6.803, 7.678, 8.123], [1.872, 5.429, 5.297], [10.202, 9.527, 8.754], [5.679, 7.827, 6.954], [1.272, 1.145, 18.429], [5.149, 3.364, 6.023], [10.038, 2.383, 5.63], [9.385, 9.998, 7.473], [8.171, 4.303, 7.451], [5.798, 0.552, 6.468], [1.413, 4.161, 16.734], [9.48, 3.697, 8.199], [8.848, 3.365, 5.09], [5.409, 8.542, 15.044], [4.233, 8.568, 6.759], [9.229, 7.004, 10.566], [9.289, 2.898, 9.583], [7.244, 10.468, 6.089], [8.555, 5.945, 5.319], [9.135, 7.288, 6.039], [3.145, 0.944, 12.443], [5.439, 2.438, 8.86], [8.223, 7.359, 7.398], [0.26, 7.228, 6.216], [1.817, 6.752, 6.252], [8.934, 8.699, 5.237], [3.953, 9.086, 14.521], [0.995, 1.299, 23.474], [10.275, 4.827, 19.808], [3.589, 3.05, 22.389], [0.002, 8.111, 19.722], [8.837, 6.549, 22.366], [6.601, 5.224, 18.765], [2.473, 4.798, 22.094], [6.147, 2.871, 19.554], [7.718, 4.8, 22.081], [5.026, 1.257, 19.788], [4.96, 3.054, 23.863], [7.402, 10.044, 23.899], [6.254, 1.298, 23.485], [7.657, 5.764, 16.233], [3.59, 6.551, 22.386], [2.554, 2.879, 18.281], [8.835, 10.049, 22.365], [2.146, 3.047, 23.91], [3.966, 1.324, 18.081], [4.128, 6.603, 20.141], [1.569, 8.612, 18.608], [6.254, 4.799, 23.483], [10.204, 3.049, 23.841], [0.999, 4.797, 23.476], [6.55, 0.756, 17.215], [9.185, 3.268, 15.726], [1.626, 3.422, 14.071], [4.999, 1.306, 21.904], [5.0, 8.3, 21.902], [7.403, 6.55, 23.897], [2.145, 6.55, 23.903], [3.794, 10.051, 20.299], [7.719, 8.299, 22.078], [10.246, 1.303, 21.884], [9.044, 3.052, 20.195], [1.062, 6.293, 19.476], [10.247, 8.303, 21.886], [5.092, 6.674, 16.835], [6.392, 10.288, 19.795], [6.256, 8.297, 23.481], [5.162, 1.471, 15.95], [7.402, 3.05, 23.899], [0.998, 8.3, 23.474], [9.232, 8.305, 18.215], [3.588, 10.052, 22.386], [4.958, 10.052, 23.858], [3.527, 4.964, 15.321], [2.144, 10.05, 23.907], [4.967, 8.436, 19.817], [9.043, 6.554, 20.217], [7.787, 9.916, 18.425], [6.782, 7.884, 19.401], [10.205, 6.55, 23.84], [4.959, 6.551, 23.862], [3.67, 2.944, 20.234], [7.849, 6.679, 18.213], [9.302, 5.065, 18.064], [5.588, 5.228, 15.583], [7.382, 3.7, 12.663], [4.996, 4.64, 19.742], [8.836, 3.05, 22.366], [10.245, 1.439, 19.708], [2.471, 1.302, 22.091], [10.247, 4.798, 21.888], [1.019, 3.292, 19.557], [2.474, 8.303, 22.093], [4.997, 4.804, 21.903], [3.672, 4.584, 18.246], [10.203, 10.055, 23.84], [7.718, 1.299, 22.088], [9.391, 10.02, 20.184], [9.659, 5.187, 15.953], [2.388, 10.128, 17.217], [4.523, 8.891, 17.736], [2.378, 5.792, 12.291], [2.787, 9.844, 10.441], [1.027, 7.126, 13.811], [2.794, 8.162, 15.177], [7.705, 3.063, 17.777], [9.878, 5.335, 13.98], [6.133, 7.872, 11.486], [9.561, 3.103, 13.451], [0.561, 6.686, 16.063], [6.052, 1.285, 14.239], [4.564, 2.123, 10.144], [5.957, 5.812, 13.68], [6.135, 1.63, 12.087], [2.426, 6.493, 17.456], [5.852, 3.392, 16.218], [2.64, 3.056, 11.882], [7.103, 8.458, 16.991], [3.794, 0.018, 15.264]]}, "structure_after_r2SCAN": {"cell_angstrom": [10.5, 10.5, 29.0], "elements": "O O O O O Si Si O O O O O O O Si O O Si O O O Si Si Si Si O O Si O O O Si O Si O O O O O O O Si O O O Si O Si O O Si Si O O Si O Si O O Si Si O O O Si O Si O O Si O Si Hf Hf Hf Hf Hf O O O O Hf O O Hf O Hf Hf Hf O O O O Hf O Hf O O O O O O O O O O O O O O O Hf Hf O Hf O Hf O O O Hf O Hf O O O O Hf O Hf O Hf Hf Hf O O O O O O O O O Hf La O O O La O La O La La O O O O La La O La O O", "tags": "11101111001111100001111010001011000001101101100001000001001011000110000121212121212221212211122211122221221121121221221211112211111121221221221111111111111111111111", "positions_angstrom": [[4.099, 9.07, 12.734], [2.473, 7.424, 10.091], [2.123, 4.804, 9.905], [6.349, 4.383, 5.572], [6.701, 8.505, 9.492], [1.83, 6.169, 10.838], [6.179, 4.649, 12.477], [6.112, 5.496, 11.044], [3.03, 7.819, 5.924], [0.044, 4.913, 8.302], [10.267, 0.323, 9.722], [8.59, 1.339, 11.577], [8.417, 7.538, 11.791], [9.094, 1.054, 18.035], [5.695, 8.214, 16.461], [4.617, 9.996, 6.092], [5.6, 1.878, 5.578], [1.66, 4.864, 8.358], [2.139, 3.711, 7.326], [4.953, 3.628, 12.624], [8.459, 5.67, 9.934], [2.555, 3.785, 15.298], [2.478, 8.807, 9.243], [7.954, 4.515, 5.836], [6.937, 5.1, 9.63], [3.749, 8.804, 8.273], [10.024, 2.492, 7.258], [2.183, 3.877, 5.705], [6.672, 3.48, 9.484], [4.959, 3.397, 7.651], [0.228, 6.409, 11.021], [9.797, 1.65, 10.546], [3.728, 3.622, 5.275], [8.817, 10.15, 5.972], [9.662, 0.844, 5.24], [1.021, 2.878, 5.11], [1.15, 9.013, 8.27], [3.303, 2.481, 15.934], [6.313, 6.11, 8.57], [2.187, 6.271, 7.763], [0.527, 2.292, 11.395], [2.765, 10.001, 12.047], [5.723, 0.973, 8.05], [9.592, 8.23, 9.539], [1.493, 9.321, 12.719], [6.803, 7.678, 8.123], [1.872, 5.429, 5.297], [10.202, 9.527, 8.754], [5.679, 7.827, 6.954], [1.381, 1.169, 18.192], [5.149, 3.364, 6.023], [10.038, 2.383, 5.63], [9.385, 9.998, 7.473], [8.171, 4.303, 7.451], [5.798, 0.552, 6.468], [1.582, 4.162, 16.605], [9.48, 3.697, 8.199], [8.848, 3.365, 5.09], [5.491, 8.467, 14.846], [4.233, 8.568, 6.759], [9.27, 6.988, 10.539], [9.296, 2.898, 9.578], [7.244, 10.468, 6.089], [8.555, 5.945, 5.319], [9.135, 7.288, 6.039], [3.269, 0.971, 12.4], [5.465, 2.447, 8.848], [8.223, 7.359, 7.398], [0.26, 7.228, 6.216], [1.817, 6.752, 6.252], [8.934, 8.699, 5.237], [4.028, 9.065, 14.402], [1.135, 1.274, 23.263], [10.418, 4.806, 19.609], [3.729, 3.024, 22.178], [0.132, 8.091, 19.512], [8.977, 6.524, 22.154], [6.762, 5.206, 18.609], [2.613, 4.773, 21.882], [6.276, 2.852, 19.376], [7.858, 4.775, 21.87], [5.171, 1.227, 19.571], [5.1, 3.028, 23.651], [7.542, 10.018, 23.688], [6.394, 1.272, 23.274], [7.787, 5.767, 16.049], [3.73, 6.526, 22.175], [2.688, 2.874, 18.1], [8.975, 10.024, 22.154], [2.286, 3.022, 23.699], [4.083, 1.305, 17.874], [4.268, 6.585, 19.926], [1.708, 8.601, 18.428], [6.394, 4.774, 23.271], [10.344, 3.024, 23.63], [1.139, 4.771, 23.265], [6.646, 0.767, 17.121], [9.362, 3.256, 15.58], [1.737, 3.466, 13.952], [5.139, 1.28, 21.692], [5.14, 8.274, 21.691], [7.543, 6.524, 23.686], [2.285, 6.524, 23.691], [3.925, 10.035, 20.085], [7.859, 8.273, 21.867], [10.386, 1.277, 21.673], [9.181, 3.029, 19.979], [1.19, 6.27, 19.262], [10.387, 8.278, 21.675], [5.282, 6.66, 16.721], [6.529, 10.254, 19.654], [6.396, 8.271, 23.27], [5.288, 1.476, 15.82], [7.542, 3.025, 23.688], [1.138, 8.275, 23.262], [9.372, 8.282, 18.004], [3.728, 10.027, 22.174], [5.098, 10.027, 23.646], [3.671, 5.0, 15.183], [2.284, 10.025, 23.695], [5.1, 8.424, 19.617], [9.175, 6.534, 20.011], [7.91, 9.895, 18.256], [6.92, 7.904, 19.167], [10.345, 6.525, 23.629], [5.099, 6.526, 23.651], [3.805, 2.912, 20.028], [7.978, 6.664, 18.018], [9.425, 5.039, 17.877], [5.728, 5.227, 15.438], [7.493, 3.744, 12.545], [5.146, 4.616, 19.546], [8.976, 3.025, 22.155], [10.383, 1.425, 19.502], [2.611, 1.276, 21.88], [10.387, 4.772, 21.677], [1.162, 3.274, 19.39], [2.614, 8.278, 21.881], [5.137, 4.779, 21.692], [3.864, 4.549, 18.035], [10.343, 10.03, 23.628], [7.858, 1.273, 21.876], [9.516, 9.992, 19.982], [9.788, 5.182, 15.795], [2.489, 10.126, 17.026], [4.655, 8.889, 17.538], [2.444, 5.847, 12.254], [2.742, 9.898, 10.404], [1.043, 7.199, 13.698], [2.87, 8.174, 15.094], [7.856, 3.044, 17.619], [9.952, 5.356, 13.832], [6.253, 7.854, 11.688], [9.683, 3.104, 13.319], [0.682, 6.664, 15.91], [6.218, 1.161, 14.137], [4.591, 2.16, 10.137], [6.088, 5.872, 13.543], [6.257, 1.641, 12.026], [2.602, 6.478, 17.288], [6.025, 3.382, 16.005], [2.774, 3.082, 11.797], [7.243, 8.493, 16.763], [3.942, 0.004, 15.122]]}, "run_times": ["melt and quench of 2 cells with the learned potential PET-MAD, 64 runs (164 atoms): 2,375 to 5,383 s each on 4 vCPUs (AMD EPYC, Intel Xeon).", "r²SCAN relaxation, 128 runs (164 atoms): 133 to 978 s each on 16 vCPUs (AMD EPYC, Intel Xeon).", "HSE06 single point, 4 runs (164 atoms): 462 to 799 s each on 16 vCPUs (AMD EPYC, Intel Xeon)."]}